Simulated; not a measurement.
{"formula": "Eu2AtBr3", "space_group": "P6_3mc", "property": "electric field gradients and quadrupole couplings", "method": {"name": "r²SCAN+rVV10", "program": "dft", "known_error": "In our tests on 74 crystals, none a known magnet or with a U, 83 quadrupole couplings lay typically 10% from the measured ones, but small ones can be far off, and in four salts with nearly degenerate d orbitals Fe's Mössbauer splittings were mostly 1.6 to 3 times too large."}, "notes": ["The gradients are for atoms at rest. Vzz is the tensor's principal value of largest size. A coupling is the size of eQVzz/h, for the isotope's tabulated quadrupole moment Q (Stone, IAEA, INDC(NDS)-0833, 2021). A site's number counts its element's sites in the structure's order.", "Spin–orbit coupling is left out, which can move the gradients at and beside Eu and At. In our tests it moved some heavy elements' by next to nothing, and Bi's in Bi₂Se₃ by over half.", "We haven't compared a gradient at Eu with measurement, so the known error doesn't cover it.", "We haven't compared a gradient at At with measurement, so the known error doesn't cover it.", "The gradients are those of the magnetic state, whose order, uneven filling of the orbitals or slight distortion can give a site a gradient or an asymmetry that the structure's symmetry forbids. Where it makes a site's atoms differ, the largest is given. An NQR line leaves out the hyperfine field of that order, which would split it.", "The remaining notes are on the crystal's structure and ground state.", "Nearly all the compounds of At from which the hull is built are copies of like elements' compounds, so a missing competing phase is likelier than usual.", "r²SCAN can make the volume of a compound of divalent Eu 5% too small. Spin–orbit coupling, left out unless a result names it, is strong in At. In our r²SCAN tests it raised four astatides' formation energies by 0.2 eV per At atom, lowered KAtF₄'s by as much, and narrowed the astatides' gaps by up to 0.9 eV.", "r²SCAN puts europium's filled 4f states too high, so the real gap may be much wider than r²SCAN's.", "With spin–orbit coupling a gap in r²SCAN+rVV10 is usually too narrow, so it needn't be nearer the real one than the gap without.", "r²SCAN+rVV10 can choose the wrong magnetic order, or give one to a crystal that really has none."], "caution": "The crystal's structure or ground state is in some doubt; see the notes after the results.", "structure": {"cell": {"a": 4.537, "c": 25.394}, "sites": [["Eu", "2b", "1/3", "2/3", 0], ["Eu", "2b", "1/3", "2/3", 0.2668], ["At", "2b", "1/3", "2/3", 0.5802], ["Br", "2a", 0, 0, 0.2069], ["Br", "2a", 0, 0, 0.4414], ["Br", "2b", "1/3", "2/3", 0.8276]], "relaxed_in": "r²SCAN+rVV10", "starting_structure": "a guess, made by putting other elements into another crystal's structure, with its cell estimated from like compounds, by learned potentials and a fit to DFT's volumes"}, "values": {"sites": {"Eu1": {"Vzz_1e21_V_per_m2": 2.79, "asymmetry": 0.0, "isotope": "151Eu", "quadrupole_coupling_size_MHz": 60.9, "highest_NQR_line_MHz": 18.3}, "Eu2": {"Vzz_1e21_V_per_m2": 6.87, "asymmetry": 0.0, "isotope": "151Eu", "quadrupole_coupling_size_MHz": 150, "highest_NQR_line_MHz": 45.0}, "At": {"Vzz_1e21_V_per_m2": 9.29, "asymmetry": 0.0}, "Br1": {"Vzz_1e21_V_per_m2": -3.64, "asymmetry": 0.0, "Vzz_axis": "along c", "isotope": "79Br", "quadrupole_coupling_size_MHz": 27.1, "highest_NQR_line_MHz": 13.6}, "Br2": {"Vzz_1e21_V_per_m2": -3.66, "asymmetry": 0.0, "Vzz_axis": "along c", "isotope": "79Br", "quadrupole_coupling_size_MHz": 27.3, "highest_NQR_line_MHz": 13.7}, "Br3": {"Vzz_1e21_V_per_m2": -2.62, "asymmetry": 0.0, "Vzz_axis": "along c", "isotope": "79Br", "quadrupole_coupling_size_MHz": 19.6, "highest_NQR_line_MHz": 9.79}}}, "ground_state": {"method": "r²SCAN+rVV10", "program": "dft", "energy_above_hull_meV_per_atom": 62, "magnetic_order": "ferromagnetic", "kind_of_order_is_decided_in_this_method": false}, "notes_on_the_results": {"notes": ["By Löwdin's projections, Br1's p orbital along the axis of Vzz holds 1.82 electrons, and the two across it 1.79 each on average; Br2's p orbital along the axis of Vzz holds 1.82 electrons, and the two across it 1.79 each on average; Br3's p orbital along the axis of Vzz holds 1.82 electrons, and the two across it 1.79 each on average. These counts move charge from anions to cations, so they compare only between sites with like neighbours, and to about 0.03 electron. In our tests an imbalance of under 0.2 electron followed the gradient poorly.", "The remaining notes are on the crystal's structure and ground state.", "The magnetic order is undecided, since the lowest states are too close to rank with confidence.", "The gap depends on the order: in r²SCAN+rVV10 and on the same k-points, another state, with opposed spins and no net moment, has a gap that is 0.05 eV wider."]}, "run_times": {"this_property": ["r²SCAN+rVV10 single point with electric field gradients (12 atoms, 128 k-points, spin-polarised): 68 s on 16 vCPUs (Intel Xeon).", "r²SCAN+rVV10 single point (12 atoms, 128 k-points, spin-polarised): 75 s on 16 vCPUs (Intel Xeon).", "Together these used 38 vCPU-minutes."]}}